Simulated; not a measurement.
{"formula": "YIr3B", "space_group": "Pm-3m", "property": "Mössbauer parameters", "of": {"nucleus": "193Ir"}, "method": {"name": "r²SCAN", "program": "dft", "known_error": "These runs use's own PAW data, which differ from the ground state's."}, "notes": ["Spin–orbit coupling is left out, which can move the gradients at and beside Ir. In our tests it moved some heavy elements' by next to nothing, and Bi's in Bi₂Se₃ by over half."], "values": {"sites": {"Ir": {"isomer_shift_mm_per_s": -0.42, "quadrupole_splitting_mm_per_s": -1.48, "Vzz_1e21_V_per_m2": -9.61, "asymmetry": 0, "Vzz_axis": "along ⟨100⟩ (towards a neighbouring B)"}}}, "structure": {"cell": {"a": 4.199}, "sites": [["Y", "1a", 0, 0, 0], ["Ir", "3c", 0, 0.5, 0.5], ["B", "1b", 0.5, 0.5, 0.5]], "relaxed_in": "r²SCAN", "starting_structure": "a calculated one, made by putting other elements into a structure from the Materials Project or the Crystallography Open Database and relaxing it with the learned potential PET-OMat"}, "ground_state": {"method": "r²SCAN", "program": "dft", "energy_above_hull_meV_per_atom": 39, "magnetic_order": "none"}, "notes_on_the_results": {"notes": ["The parameters are for atoms at rest. Velocities are for the γ ray of 73 keV. The splitting has the sign of eQVzz, for the ground level's tabulated quadrupole moment Q of +751 mb (Stone, IAEA, INDC(NDS)-0833, 2021).", "By Löwdin's projections in the DFT code, Ir's d orbitals hold 7.97 electrons, and dxy + dx²−y² − (dxz + dyz)/2 − dz² is +0.42, with z along the axis of Vzz. These counts move charge from anions to cations, so they compare only between sites with like neighbours, and to about 0.03 electron. A positive imbalance makes Vzz more positive, but uneven p orbitals, which aren't counted, often outweigh it.", "The isomer shift is against Ir metal, from the density at the nucleus by a straight line that is fitted to the measured shifts of 7 sites. So few sites make the known error itself unsure, and five of them are complex ions, which we calculated in salts of our own choice."]}, "run_times": {"this_property": ["r²SCAN single point with electric field gradients (5 atoms, 5,324 k-points): 22 s on 4 vCPUs (Intel Xeon).", "r²SCAN single point with electric field gradients on a coarser k-mesh as a check (5 atoms, 2,916 k-points): 13 s on 4 vCPUs (Intel Xeon).", "r²SCAN single point (5 atoms, 1,372 k-points): 6 s on 4 vCPUs (AMD EPYC).", "Together these used 2.7 vCPU-minutes."]}}